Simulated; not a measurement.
{"material": "amorphous Si₈₀La₁₅Zr₅ oxynitride with 35% N", "nominal_atomic_percent": {"La": 5.69, "N": 21.73, "O": 40.36, "Si": 30.32, "Zr": 1.9}, "how_its_cells_were_made": "The learned potential PET-MAD-S 1.6 cooled 6 melts of about 99 atoms (starting temperature 3800 to 4200 K) at 84 to 92 K/ps, with its pressure corrected to DFT's, to 45% of their starting temperature, and then to 300 K in a few ps. VASP, in r²SCAN+rVV10 without spin, then relaxed each glass's atoms and volume at 0 K. Springs kept the hot anions from pairing. So fast a quench leaves more disorder than a real glass has, and the composition may really crystallise or unmix.", "cell": "Number 4 of 6. One cell's values scatter about the glass's.", "atoms_in_the_cell": {"La": 5, "N": 21, "O": 40, "Si": 30, "Zr": 2}, "structure": {"method": "A learned potential's quench, last relaxed in r²SCAN+rVV10 by our DFT code.", "cubic_cell_side_angstrom": 10.819, "positions_angstrom": {"La": [[1.42, 8.12, 0.4], [2.26, 4.91, 9.79], [8.97, 0.11, 3.03], [10.48, 10.47, 6.78], [0.66, 8.12, 4.25]], "N": [[7.4, 2.1, 9.84], [4.63, 10.41, 7.08], [6.71, 10.15, 5.01], [5.67, 4.34, 5.87], [7.93, 3.64, 7.64], [9.44, 9.34, 4.98], [4.83, 2.98, 3.43], [4.28, 9.45, 3.82], [2.54, 4.46, 2.6], [10.35, 4.41, 2.89], [5.99, 5.76, 8.28], [1.72, 8.48, 6.58], [3.85, 2.48, 7.45], [3.87, 6.12, 0.67], [4.75, 0.7, 9.82], [0.99, 1.94, 6.33], [7.46, 4.84, 3.79], [6.29, 7.55, 10.72], [0.75, 9.43, 9.08], [6.44, 1.12, 7.54], [4.06, 9.0, 0.81]], "O": [[8.57, 6.1, 1.65], [1.87, 9.43, 2.44], [9.54, 6.38, 4.41], [1.18, 5.92, 4.6], [2.31, 0.7, 8.34], [8.09, 3.48, 1.53], [9.21, 1.49, 7.7], [0.27, 1.21, 9.85], [7.54, 9.35, 7.08], [1.02, 5.62, 0.82], [1.88, 10.57, 5.13], [3.01, 7.28, 2.83], [5.92, 2.19, 0.97], [10.56, 0.99, 4.25], [2.27, 10.72, 0.01], [8.52, 8.7, 0.86], [6.57, 9.03, 2.41], [6.21, 0.66, 2.99], [10.3, 5.16, 8.52], [4.53, 7.56, 6.54], [10.09, 7.07, 10.43], [10.31, 7.65, 7.72], [3.99, 0.78, 1.68], [9.64, 3.28, 10.32], [10.56, 7.88, 2.03], [3.12, 3.93, 5.28], [8.19, 6.93, 8.9], [7.27, 7.62, 4.73], [1.36, 3.26, 8.43], [7.9, 5.85, 6.36], [4.13, 7.41, 9.18], [1.6, 6.93, 9.05], [2.18, 2.05, 3.74], [0.97, 3.03, 0.89], [9.81, 1.2, 1.3], [6.77, 10.46, 0.28], [4.89, 5.56, 3.35], [7.38, 4.89, 10.35], [3.6, 5.23, 7.53], [10.18, 4.15, 5.64]], "Si": [[10.65, 5.13, 4.46], [9.4, 7.35, 1.07], [3.85, 10.72, 0.3], [3.37, 8.89, 2.53], [3.13, 3.35, 3.76], [5.18, 1.72, 2.33], [6.33, 10.45, 6.68], [4.12, 3.97, 6.55], [5.84, 9.96, 3.57], [8.05, 3.46, 10.7], [10.57, 2.13, 0.26], [1.25, 1.22, 4.8], [7.98, 6.17, 4.8], [4.57, 7.48, 10.79], [6.92, 8.91, 0.8], [7.72, 2.06, 8.13], [6.93, 6.28, 9.63], [6.26, 1.12, 10.58], [3.61, 5.83, 2.32], [2.13, 2.13, 7.54], [7.89, 8.95, 5.46], [1.36, 0.07, 9.5], [0.95, 4.39, 1.87], [4.74, 1.03, 8.04], [6.89, 4.82, 7.08], [4.57, 6.6, 7.81], [8.64, 4.68, 2.47], [5.78, 4.38, 4.08], [1.07, 8.1, 8.04], [9.76, 6.63, 8.86]], "Zr": [[3.47, 9.22, 5.9], [10.19, 3.43, 7.44]]}}, "density": {"method": "The volume that VASP's r²SCAN+rVV10 gave after the learned potential's quench.", "known_error": "It was 4% from the measured density (root mean square) in 45 oxide glasses and dense films.", "g_per_cm3": 3.48}, "thermal_conductivity": {"method": "Calculated by the harmonic theory of Allen and Feldman, in r²SCAN+rVV10 without spin, by our plane-wave PAW DFT code. That relaxed the cell's atoms again at its volume, to 0.003 eV/Å, and found its force constants by perturbation theory, at 500 eV and Γ. They were interpolated to 4×4×4 wavevectors, with the long-ranged forces of the Born charges. A mode's diffusivity sums its couplings to the others by the heat flux, and we gave that sum's delta function a Gaussian's standard deviation of 1.5 meV, which is four spacings of the lower half of the modes. The modes have Bose–Einstein statistics, and the structure is frozen at every temperature. Anharmonicity, the long free paths of sound waves, any electrons' heat and a film's interfaces are left out.", "known_error": "It usually reads low, and it failed its check on films. For about 55 bulk oxide glasses at room temperature, it gave a median 0.8 of the measured value, and 0.65 to 1.1 for eight in ten. About a quarter of those were measured as diffusivities, which we multiplied by our own heat capacities. For 19 oxide and nitride films the median was 0.8 too, but that range was 0.5 to 1.6, and it predicted the changes between one laboratory's films no better than assuming none. In–Zn and In–Ga–Zn oxides read 0.45 to 0.75, and no oxide of Hf or Zr could be checked. Other temperatures are nearly unchecked, and the cold values can be much lower still, as Si₃N₄'s was at 100 K.", "at_300_k_w_per_m_k": 0.905, "along_x_y_and_z_at_300_k_w_per_m_k": [0.835, 0.931, 0.948], "by_temperature_w_per_m_k": {"100 K": 0.396, "150 K": 0.585, "200 K": 0.724, "250 K": 0.827, "300 K": 0.905, "400 K": 1.01, "500 K": 1.08, "600 K": 1.12}}, "dielectric_response": {"method": "Perturbation theory in r²SCAN+rVV10 by our DFT code, on a shifted 2×2×2 mesh, with the ions' part from the harmonic modes at Γ. One soft mode can dominate that part in a cell.", "known_error": "These weren't themselves checked against measurements. In 356 oxide cells both constants were a median 2% above those of a method in VASP, whose static constant erred by about 25% against measured oxides. That one was 1.6 to 1.8 times too high for five of nine films with much La or Zr, and only 0.4 to 0.6 of the four highest measured constants, those of Nb₂O₅, SrTa₂O₆, LaLuO₃ and a bismuth borate.", "electronic_dielectric_constant": 3.31, "static_dielectric_constant": 9.02, "mean_born_charges_e": {"La": 3.96, "N": -2.34, "O": -1.98, "Si": 3.31, "Zr": 4.57}}, "run_times": ["r²SCAN+rVV10 relaxation, perturbation theory with a field and Allen–Feldman sums in our DFT code (98 atoms): 354 s on 16 vCPUs (AMD EPYC)."]}